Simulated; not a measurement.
{"formula": "LaScRu", "space_group": "P4/nmm", "property": "relaxed structure and formation energy", "method": {"name": "r²SCAN", "program": "dft", "known_error": "On alloys and other crystals with few anions or none in our tests, it missed measured formation enthalpies by 0.05 eV per atom and volumes by 1.5% on average. Its competing phases and elements may have used any of our builds. Put on one zero, their energies agreed within 0.13 meV per atom in nine of ten, but about one magnetic run in fifty ended in another state."}, "notes": ["A learned potential took the relaxation's first steps, and DFT finished it. No distortion of lower symmetry was looked for, except any that an order of spins or orbitals brings, so the crystal may be unstable against one.", "The hull is built from a list of measured and predicted phases of these elements, in the same method. Most of those were relaxed by a learned potential and then loosely by DFT, which in a few left the potential's cell as it was.", "In our tests the cohesive energies of 22 transition metals missed by 0.4 eV per atom on average, and a compound carries its elements' errors in proportion.", "The states at the Fermi level are averaged over about 0.1 eV.", "The formation energy is relative to double hcp La, hcp Sc (ferromagnetic in r²SCAN, unlike the real metal; the moments lower that metal by about 40 meV per Sc atom) and hcp Ru.", "Our list of phases has no other structure of this formula, so none was compared."], "values": {"formation_energy_eV_per_atom": -0.387, "energy_above_hull_meV_per_atom": 48, "cohesive_energy_eV_per_atom": 5.14, "band_gap_eV": 0.0, "states_at_fermi_level_per_eV_per_atom": 0.68, "unenhanced_sommerfeld_coefficient_mJ_per_K2_per_mol_of_atoms": 1.61, "density_g_per_cm3": 6.73, "volume_Å3_per_atom": 23.42, "magnetic_order": "none", "dimensions_of_bonding": 3, "is_polar": false, "nearest_neighbours_Å": {"La–Ru": 2.43, "Sc–Ru": 2.79}, "neighbours": {"La": "5 Ru (1 at 2.43 and 4 at 3.44 Å), 4 Sc at 3.41 Å and 4 La at 3.62 Å", "Sc": "4 Ru at 2.79 Å, 4 Sc at 3.31 Å and 4 La at 3.41 Å [distorted cuboctahedron]", "Ru": "5 La (1 at 2.43 and 4 at 3.44 Å) and 4 Sc at 2.79 Å"}, "lowest_mixture_of_other_formulas": [{"formula": "Sc3Ru2", "space_group": "I4/mmm", "share_of_atoms": 0.556, "formation_energy_eV_per_atom": -0.564, "structure_is_by_analogy": true}, {"formula": "La4Ru", "space_group": "I4_1/amd", "share_of_atoms": 0.278, "formation_energy_eV_per_atom": -0.244, "structure_is_from": "Alexandria"}, {"formula": "La2Ru", "space_group": "Pnma", "share_of_atoms": 0.167, "formation_energy_eV_per_atom": -0.319, "structure_is_from": "OQMD"}], "energy_above_that_mixture_meV_per_atom": 48}, "structure": {"origin_choice": 2, "cell": {"a": 4.679, "c": 6.42}, "sites": [["La", "2c", 0.25, 0.25, 0.3858], ["Sc", "2a", 0.75, 0.25, 0], ["Ru", "2c", 0.25, 0.25, 0.7638]], "relaxed_in": "r²SCAN", "before_relaxation": {"source": "a calculated one from the Alexandria database", "space_group": "P4/nmm", "origin_choice": 2, "cell": {"a": 4.603, "c": 6.65}, "sites": [["La", "2c", 0.25, 0.25, 0.3788], ["Sc", "2a", 0.75, 0.25, 0], ["Ru", "2c", 0.25, 0.25, 0.7647]]}}, "notes_on_the_results": {"notes": ["No lower state came from starting with parallel or opposed spins."]}, "run_times": {"relaxation_and_ground_state": ["The learned potential PET-MAD, first guess at the structure, which DFT may not use (6 atoms): 16 s on 4 vCPUs (Intel Xeon).", "r²SCAN single point, 12 runs: from 7 s (6 atoms, 216 k-points, light settings) to 30 s (12 atoms, 108 k-points, spin-polarised, light settings) on 4 vCPUs (AMD EPYC), summing to 3.3 min.", "r²SCAN relaxation (6 atoms, 256 k-points, 7 steps): 19 s on 4 vCPUs (AMD EPYC).", "r²SCAN single point with band energies (6 atoms, 288 k-points, bands at 157 k-points): 16 s on 4 vCPUs (AMD EPYC).", "Together these used 17 vCPU-minutes."]}}